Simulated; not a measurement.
{"formula": "Ca2SiO4", "space_group": "P2_1/c", "property": "surface energy and band edges", "of": {"face": "(0 0 1)", "termination": "CaO, with O at 0.55 Å beneath it as cut"}, "method": {"name": "r²SCAN on a slab, with HSE06 for the band edges that are marked so", "program": "dft", "known_error": "In our tests on ten faces, ionisation energies were on average 0.4 eV off in HSE06 and 0.8 in r²SCAN, and up to 1.1 and 1.7 too low (MgO), and seven faces' affinities 0.3 and 0.4 eV off on average, and up to 0.9 and 1.2; the surface energy is untested."}, "notes": ["The cut breaks 21.6 Ca–O (2.39 to 2.47 Å) bonds per nm², for the two new faces together.", "The slab is bare and stoichiometric. A learned potential (PET-OMat) chose its cut and starting positions, from which r²SCAN relaxed it, with its middle held. A reconstruction may have been missed.", "The remaining notes are on the crystal's structure and ground state.", "A real form can lie above another if it is made at high pressure or temperature. DFT can also misrank two forms, as r²SCAN puts rutile above anatase, and hcp Co above bcc.", "The gap in r²SCAN is typically 20 to 30% too narrow, by our tests."], "structure": {"cell": {"a": 5.505, "b": 6.738, "c": 10.387, "beta": 117.03}, "sites": [["Ca", "4e", 0.017, 0.0023, 0.2985], ["Ca", "4e", 0.2952, 0.6562, 0.5688], ["Si", "4e", 0.3494, 0.2184, 0.5817], ["O", "4e", 0.1499, 0.1679, 0.1375], ["O", "4e", 0.2752, 0.1704, 0.9271], ["O", "4e", 0.2755, 0.5138, 0.0583], ["O", "4e", 0.3287, 0.7501, 0.3066]], "relaxed_in": "r²SCAN", "starting_structure": "a measured one from the Crystallography Open Database", "slab": {"atoms": 84, "thickness_A": 27.8, "surface_cell": {"a": 5.5, "b": 6.74, "gamma": 90.0}}}, "values": {"surface_energy_J_per_m2": 0.99, "ionisation_energy_eV": 5.01, "electron_affinity_eV": -0.63, "ionisation_energy_hse06_eV": 5.76, "electron_affinity_hse06_eV": -0.88, "tensile_surface_stress_averaged_over_directions_N_per_m": 0.4, "outer_atoms_move_out_from_slab_middle_A": {"O": -0.25, "Ca": -0.22}}, "ground_state": {"method": "r²SCAN", "program": "dft", "energy_above_hull_meV_per_atom": 14, "magnetic_order": "none"}, "notes_on_the_results": {"notes": ["The slab's lowest empty level lies 1.3 eV below the crystal's conduction band. It isn't counted as a state of the face, since it is bound by under 0.7 eV, if at all, and so probably spreads into the vacuum.", "The remaining notes are on the crystal's structure and ground state.", "The crystal lies 14 meV per atom above another structure of this formula, a measured one (COD 9014595) in space group Pnma."]}, "run_times": {"this_property": ["The learned potential PET-OMat, first guess at the structure, which DFT may not use (28 atoms): 11 s on 4 vCPUs (AMD EPYC).", "The learned potential PET-OMat, screening and relaxations of candidate slabs, 3 runs (at most 128 atoms): from 2.6 min (1 face) to 13 min (14 faces) on 16 vCPUs (AMD EPYC), summing to 19 min.", "r²SCAN relaxation in a fixed cell, 6 runs (cell with vacuum): from 21 s (56 atoms, 9 k-points, 5 steps) to 47 s (84 atoms, 9 k-points, 6 steps) on 16 vCPUs, summing to 3.1 min.", "r²SCAN single point, 8 runs (cell with vacuum): from 11 s (56 atoms, 6 k-points) to 38 s (84 atoms, 9 k-points) on 16 vCPUs, summing to 3.2 min.", "r²SCAN single point, 4 runs: from 14 s (28 atoms, 45 k-points) to 38 s (56 atoms, 6 k-points, cell with vacuum) on 4 vCPUs (AMD EPYC), summing to 85 s.", "r²SCAN single point with band energies, 3 runs (84 atoms, cell with vacuum): from 63 s (9 k-points, bands at 17 k-points) to 1.8 min (12 k-points, bands at 22 k-points) on 16 vCPUs (AMD EPYC), summing to 4.2 min.", "r²SCAN single point with band energies, 2 runs (28 atoms, bands at 1 k-point): 10 s (18 k-points) and 12 s (24 k-points) on 4 vCPUs (AMD EPYC).", "HSE06 single point (28 atoms, 18 k-points): 14 s on 16 vCPUs (AMD EPYC).", "HSE06 single point, 3 runs (56 atoms, cell with vacuum): from 7.5 min (6 k-points) to 16 min (4 k-points) on 16 vCPUs (AMD EPYC), summing to 31 min.", "Together these used 16 vCPU-hours.", "These runs were for 3 cuts of its faces together."]}}